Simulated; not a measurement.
{"formula": "Rb4Ca3H10", "space_group": "I4/mmm", "property": "spin–orbit splittings at the band edges", "method": {"name": "r²SCAN with spin–orbit coupling", "program": "dft", "known_error": "In our tests on 11 semiconductors with no atom heavier than tellurium, r²SCAN's split-off energies were typically 5% under the measured ones (in Carrier and Wei, arXiv:cond-mat/0403409), while its gaps are usually too narrow, and its spin splittings have had only one test against measurement (Sakano et al., arXiv:1205.3005)."}, "notes": ["The bands, and so the gap, were made self-consistent with spin–orbit coupling, with no atom moved.", "The crystal has an inversion, which with time reversal keeps every level twofold, so no band's spins are split.", "Coordinates of k are in the reciprocal axes of the conventional cell.", "The remaining notes are on the crystal's structure and ground state.", "The gap in r²SCAN is typically 20 to 30% too narrow, by our tests."], "structure": {"cell": {"a": 4.504, "c": 32.804}, "sites": [["Rb", "4e", 0, 0, 0.2963], ["Rb", "4e", 0, 0, 0.4314], ["Ca", "2a", 0, 0, 0], ["Ca", "4e", 0, 0, 0.1381], ["H", "4c", 0, 0.5, 0], ["H", "4e", 0, 0, 0.069], ["H", "4e", 0, 0, 0.2079], ["H", "8g", 0, 0.5, 0.1376]], "relaxed_in": "r²SCAN", "starting_structure": "a calculated one from the Alexandria database"}, "values": {"r²SCAN_gap_without_the_coupling_eV": 3.65, "r²SCAN_gap_with_the_coupling_eV": 3.65, "valence_top_at": "near k = (0.46, 0, 0.04)", "conduction_bottom_at": "near k = (0.49, 0, 0.09)", "valence_spin_splitting_meV": 0, "valence_spin_splitting_coefficient_α_eV_Å": 0, "conduction_spin_splitting_meV": 0, "conduction_spin_splitting_coefficient_α_eV_Å": 0}, "ground_state": {"method": "r²SCAN", "program": "dft", "energy_above_hull_meV_per_atom": 7, "magnetic_order": "none"}, "notes_on_the_results": {"notes": ["Without the coupling, neither edge is a threefold level that lies clear of the other bands, so no split-off energy is given."]}, "run_times": {"this_property": ["r²SCAN+SOC single point with band energies (17 atoms, 25 k-points, with a search for the band edges over many further k-points): 13 s on 16 vCPUs (Intel Xeon)."]}}